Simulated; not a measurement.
{"layers_of": "acac", "formula": "C5H7O2", "series": "Only the coverage changes.", "abbreviations": {"acac": "acetylacetonate, C5H7O2"}, "face": "θ-CuAl₂(101)", "about": "Part of a network of reactions for the thermal atomic layer deposition of CuAl2 on itself. The slab was cut from the crystal at rev-vdW-DF2's lattice (a = 6.044, c = 4.870 Å), and is 6.3 Å thick, with its lowest 42% of atoms held and Al and Cu outermost. In rev-vdW-DF2 its surface energy is 20% above that of the lowest face that was tried, (001), at chemical potentials midway between those of the film's equilibria with its two neighbouring solids. In rev-vdW-DF2's tests of this slab with Cl, CO and an adatom, a finer k-mesh than the energies' moved an energy of adsorption by up to 0.03 eV (2.5%), a wider cell (where the site was the same) by 0.01 eV (1.1%), and more held layers by 0.11 eV (10.4%), where the percentages are of those energies' mean size. By rev-vdW-DF2's static energies this ending would take up more Al even at the film's Al-poor limit, so a lone fragment here binds to a face that would probably be partly covered. The film is taken to be this form of the crystal, though it may grow in another, or be amorphous.", "method": "Plane-wave PAW DFT in our DFT code. rev-vdW-DF2 made the structures and vibrations, from starts that learned potentials proposed, and r²SCAN+rVV10, optB88-vdW and RPBE are single points on those structures. optB88-vdW is close kin to rev-vdW-DF2, so their agreement shows little. RPBE has no dispersion, so it binds large fragments too weakly, to the slab and to each other. A star marks what is adsorbed. Energies are electronic, with no zero-point energy unless they say so. PET-MAD ran with D3 dispersion. The slab is Al64Cu32, with its lowest 40 atoms held, in a cell of 1.88 nm² by 27.5 Å, with a dipole correction. Its k-mesh is 2×2 shifted for structures and 2×2 shifted for energies, which are extrapolated from a Gaussian smearing of 0.2 eV. Each energy had a search for lower electronic states. rev-vdW-DF2's also tested for a magnet, and the other methods have spin only where it found one. Each layer is the lowest that was found with every copy whole and touching the slab, and with no atom of the slab over about 1.8 Å from its site. It has to repeat with the cell, so an order that doesn't fit is missed. Copies may not come within bonding distance, of about 1.25 single bonds, except by metal, Si or B atoms, or as bare P. Nothing here tests a layer against breaking up, or against a compound of the film. The cell holds only a few copies, and some counts can't pack evenly in it. So where the binding jumps, and by how much, depends on the cell as well as on the ligand. ", "known_errors": ["Against 9 binding energies of H, O and small molecules on Ru, Rh and Ir, derived from measurements, the mean absolute error was 0.33 eV (29% of the mean size) in rev-vdW-DF2, 0.49 (43%) in r²SCAN+rVV10, 0.33 (29%) in optB88-vdW and 0.29 (25%) in RPBE. In rev-vdW-DF2, all of them were too strong. RPBE's error is mostly that of NH₃ and two alkanes, which it binds too weakly or not at all. In rev-vdW-DF2, 7 differences between them of over 0.2 eV (0.61 on average) were 25% off, and 100% had the right sign. So rev-vdW-DF2 missed our pass mark (0.2 eV and 25%, with differences under 50% off and 85% right in sign). Trends between faces are barely tested. No measured case had a halogen, a precursor or a large ligand, or was on Mo or a compound.", "Against the 7 densest layers seen in vacuum on Ru and Rh, the mean absolute error was 0.10 of a layer (17% of the mean size) in rev-vdW-DF2, 0.14 (23%) in r²SCAN+rVV10, 0.10 (17%) in optB88-vdW and 0.08 (14%) in RPBE. Ours end where one more molecule binds by under 30 kT, partly at assumed temperatures, and Cl's and Br's were 56% and 31% too dense in rev-vdW-DF2, though slow sticking may limit the measured ones. Against 2 measured falls of binding with coverage on Ru, the mean absolute error was 0.18 eV (41% of the mean size) in rev-vdW-DF2, 0.15 (34%) in r²SCAN+rVV10, 0.18 (40%) in optB88-vdW and 0.07 (16%) in RPBE. So rev-vdW-DF2 met our pass mark (20% in the layers, and 0.2 eV and 50% in the falls). No measured case was of a large ligand, or on Mo or a compound.", "For 42 random fragments and faces, a search twice as long from another seed differed by 0.010 eV a copy on average over 216 counts (4% of their mean change with coverage), and 0.24 at worst, where no atom of the slab had moved by over 0.8 Å. Where one had, it was 0.037 eV a copy on average over 69 counts (11% of their mean change with coverage), and 0.23 at worst.", "In 54 random cases with no spin in the narrower cells, VASP's r²SCAN+rVV10 gave the changes in a copy's mean energy with coverage within 0.011 eV of this program's on average (2.4% of their mean size), and 0.05 eV at worst."], "search": "At each count the learned potential PET-MAD began 80 to 96 relaxations, of ordered and random arrangements and of changes to the lowest. Another learned potential also ranked the lowest, with short anneals. DFT relaxed up to 5 of each count, and a lower one may exist.", "reaction": "5 CH4(g) + 2 H2O(g) → acac* + 8.5 H2(g)", "how_to_read": "A further copy's energy is the mean for those added since the row before. Structures have z from the clean slab's highest atom, and leave out H. Distances between copies leave out H.", "clean_face_in_rev-vdW-DF2": {"sides_Å": [[14.37, 0.0], [-5.98, 13.06]], "repeats_of_its_smallest_cell": 8, "work_function_eV": 4.58, "highest_atoms_Å": "Cu 2.75 9.89 -2.20; Cu 7.83 6.63 -2.20; Cu -1.90 8.26 -2.20; Cu 3.19 4.99 -2.20; Cu 8.27 1.73 -2.20; Cu -1.45 3.36 -2.20; Cu 3.63 0.10 -2.20; Cu 7.39 11.52 -2.20; Al 0.19 9.69 -1.84; Al 5.28 6.42 -1.84; Al 9.92 8.06 -1.84; Al 0.64 4.79 -1.84; Al 5.72 1.52 -1.84; Al 10.36 3.16 -1.84; Al -4.89 12.96 -1.84; Al 4.83 11.32 -1.84; Al 4.44 8.74 -0.70; Al 9.52 5.48 -0.70; Al -0.21 7.11 -0.70; Al 4.88 3.85 -0.70; Al 9.97 0.58 -0.70; Al 0.24 2.21 -0.70; Al -0.65 12.01 -0.70; Al 9.07 10.38 -0.70; Cu 1.90 8.51 -0.32; Cu 6.99 5.24 -0.32; Cu -2.74 6.88 -0.32; Cu 2.35 3.61 -0.32; Cu 7.43 0.34 -0.32; Cu 12.07 1.98 -0.32; Cu -3.19 11.78 -0.32; Cu 6.54 10.14 -0.32; Al 6.97 7.75 0.00; Al 12.05 4.49 0.00; Al 2.32 6.12 0.00; Al 7.41 2.85 0.00; Al 6.52 12.65 0.00; Al 2.78 1.22 0.00; Al 1.88 11.02 0.00; Al -2.76 9.39 0.00"}, "layers": [{"copies": 1, "per_nm²": 0.5, "each_further_copy_eV": {"rev-vdW-DF2": 3.35, "r²SCAN+rVV10": 3.88, "optB88-vdW": 3.06, "RPBE": 5.13, "range": "2.07 eV, 54% of their mean size (0.82 eV without RPBE)", "signs": "agree"}, "in_rev-vdW-DF2": {"copies_by_their_bonds": {"O to 1 Al (×2)": 1}, "bonds_to_the_slab_Å": {"O–Al": "1.85 to 1.87"}, "mean_bader_charge_e": -1.01, "work_function_eV": 3.9, "largest_move_of_a_slab_atom_Å": 0.47, "structure_Å": "C 1.28 -0.98 3.16; C 2.35 -0.12 2.56; O 2.10 0.29 1.35; C 3.52 0.18 3.25; C 4.56 0.94 2.69; C 5.83 1.20 3.44; O 4.51 1.43 1.49"}}, {"copies": 2, "per_nm²": 1.1, "each_further_copy_eV": {"rev-vdW-DF2": 3.4, "r²SCAN+rVV10": 3.96, "optB88-vdW": 3.07, "RPBE": 5.32, "range": "2.25 eV, 57% of their mean size (0.89 eV without RPBE)", "signs": "agree"}, "mean_of_all_copies_eV": {"rev-vdW-DF2": 3.37, "r²SCAN+rVV10": 3.92, "optB88-vdW": 3.06, "RPBE": 5.22}, "in_rev-vdW-DF2": {"copies_by_their_bonds": {"O to 1 Al (×2)": 2}, "bonds_to_the_slab_Å": {"O–Al": "1.86 to 1.87"}, "to_the_nearest_other_copy_Å": "3.95", "mean_bader_charge_e": -1.03, "work_function_eV": 3.44, "largest_move_of_a_slab_atom_Å": 0.45, "structure_Å": "C -4.24 6.99 3.06; C -3.17 7.87 2.49; O -3.48 8.46 1.37; C -1.93 8.02 3.12; C -0.92 8.85 2.61; C 0.39 9.00 3.32; O -1.03 9.51 1.51; C -3.87 2.37 3.23; C -2.80 3.21 2.62; O -3.03 3.59 1.40; C -1.63 3.53 3.31; C -0.57 4.24 2.72; C 0.69 4.53 3.48; O -0.59 4.67 1.51"}}, {"copies": 3, "per_nm²": 1.6, "each_further_copy_eV": {"rev-vdW-DF2": 3.45, "r²SCAN+rVV10": 4.06, "optB88-vdW": 3.1, "RPBE": 5.35, "range": "2.25 eV, 56% of their mean size (0.96 eV without RPBE)", "signs": "agree"}, "mean_of_all_copies_eV": {"rev-vdW-DF2": 3.4, "r²SCAN+rVV10": 3.97, "optB88-vdW": 3.08, "RPBE": 5.27}, "in_rev-vdW-DF2": {"copies_by_their_bonds": {"O to 1 Al (×2)": 3}, "bonds_to_the_slab_Å": {"O–Al": "1.86 to 1.88"}, "to_the_nearest_other_copy_Å": "3.90 to 4.10", "mean_bader_charge_e": -1.05, "work_function_eV": 3.1, "largest_move_of_a_slab_atom_Å": 0.46, "structure_Å": "C 5.39 5.51 3.13; C 6.48 6.34 2.55; O 6.19 6.92 1.42; C 7.73 6.46 3.16; C 8.78 7.22 2.62; C 10.10 7.33 3.31; O 8.68 7.86 1.50; C 5.89 0.45 3.09; C 6.96 1.33 2.53; O 6.67 1.91 1.41; C 8.19 1.50 3.17; C 9.21 2.31 2.66; C 10.52 2.47 3.38; O 9.12 2.95 1.54; C 0.28 8.85 3.24; C 1.38 9.66 2.63; O 1.11 10.17 1.47; C 2.63 9.81 3.26; C 3.68 10.54 2.69; C 5.00 10.67 3.38; O 3.61 11.12 1.53"}}, {"copies": 4, "per_nm²": 2.1, "each_further_copy_eV": {"rev-vdW-DF2": 3.57, "r²SCAN+rVV10": 4.2, "optB88-vdW": 3.21, "RPBE": 5.47, "range": "2.26 eV, 55% of their mean size (0.99 eV without RPBE)", "signs": "agree"}, "mean_of_all_copies_eV": {"rev-vdW-DF2": 3.44, "r²SCAN+rVV10": 4.03, "optB88-vdW": 3.11, "RPBE": 5.32}, "in_rev-vdW-DF2": {"copies_by_their_bonds": {"O to 1 Al (×2)": 4}, "bonds_to_the_slab_Å": {"O–Al": "1.87 to 1.88"}, "to_the_nearest_other_copy_Å": "4.10 to 4.11", "mean_bader_charge_e": -1.07, "work_function_eV": 2.86, "largest_move_of_a_slab_atom_Å": 0.43, "structure_Å": "C 4.86 10.48 3.21; C 5.97 11.28 2.61; O 5.68 11.88 1.50; C 7.25 11.34 3.20; C 8.30 12.07 2.64; C 9.65 12.11 3.29; O 8.21 12.73 1.53; C 0.68 3.93 3.21; C 1.79 4.74 2.61; O 1.49 5.34 1.50; C 3.06 4.80 3.19; C 4.11 5.54 2.64; C 5.46 5.59 3.29; O 4.01 6.20 1.53; C -4.42 7.21 3.20; C -3.31 8.02 2.60; O -3.60 8.60 1.48; C -2.05 8.09 3.20; C -0.99 8.82 2.65; C 0.35 8.87 3.31; O -1.08 9.47 1.53; C 5.76 0.68 3.21; C 6.87 1.48 2.61; O 6.58 2.07 1.49; C 8.14 1.56 3.20; C 9.19 2.29 2.65; C 10.54 2.35 3.30; O 9.10 2.94 1.53"}}, {"copies": 5, "per_nm²": 2.7, "each_further_copy_eV": {"rev-vdW-DF2": 4.39, "r²SCAN+rVV10": 5.05, "optB88-vdW": 4.0, "RPBE": 6.73, "range": "2.73 eV, 54% of their mean size (1.05 eV without RPBE)", "signs": "agree"}, "mean_of_all_copies_eV": {"rev-vdW-DF2": 3.63, "r²SCAN+rVV10": 4.23, "optB88-vdW": 3.29, "RPBE": 5.6}, "in_rev-vdW-DF2": {"copies_by_their_bonds": {"O to 1 Al (×2)": 5}, "bonds_to_the_slab_Å": {"O–Al": "1.86 to 1.89"}, "to_the_nearest_other_copy_Å": "3.08 to 3.40", "mean_bader_charge_e": -1.08, "work_function_eV": 2.57, "largest_move_of_a_slab_atom_Å": 0.4, "structure_Å": "C -1.82 9.14 4.06; C -1.58 9.32 2.59; O -2.62 9.11 1.83; C -0.37 9.71 2.00; C 0.91 9.90 2.51; C 1.37 9.53 3.89; O 1.84 10.40 1.74; C 9.90 6.53 3.19; C 8.62 7.10 2.68; O 8.59 7.34 1.41; C 7.52 7.31 3.52; C 6.25 7.65 3.04; C 5.12 7.96 3.97; O 5.97 7.74 1.78; C 5.87 0.48 3.24; C 4.50 0.77 2.73; O 4.40 0.97 1.46; C 3.39 0.81 3.60; C 2.08 1.02 3.15; C 0.95 1.19 4.12; O 1.76 1.10 1.90; C -0.09 4.96 3.45; C 1.20 5.16 2.73; O 1.11 5.73 1.58; C 2.42 4.72 3.26; C 3.65 4.93 2.62; C 4.92 4.35 3.17; O 3.77 5.59 1.51; C 4.23 12.04 3.65; C 5.46 11.97 2.81; O 5.33 12.38 1.59; C 6.68 11.49 3.32; C 7.87 11.51 2.57; C 9.11 10.85 3.09; O 7.96 12.04 1.39"}}, {"copies": 6, "per_nm²": 3.2, "each_further_copy_eV": {"rev-vdW-DF2": 3.61, "r²SCAN+rVV10": 3.98, "optB88-vdW": 3.34, "RPBE": 7.46, "range": "4.12 eV, 90% of their mean size (0.64 eV without RPBE)", "signs": "agree"}, "mean_of_all_copies_eV": {"rev-vdW-DF2": 3.63, "r²SCAN+rVV10": 4.19, "optB88-vdW": 3.3, "RPBE": 5.91}, "in_rev-vdW-DF2": {"copies_by_their_bonds": {"O to 1 Al (×2)": 4, "C to 1 Al; C to 1 Cu; O to 1 Al; O to 3 Al": 2}, "bonds_to_the_slab_Å": {"C–Al": "2.07", "C–Cu": "2.14", "O–Al": "1.83 to 2.04"}, "to_the_nearest_other_copy_Å": "2.93 to 3.00", "mean_bader_charge_e": -1.57, "work_function_eV": 2.58, "largest_move_of_a_slab_atom_Å": 0.6, "structure_Å": "C 0.60 5.39 3.86; C 1.76 5.36 2.91; O 1.51 5.77 1.72; C 3.04 5.01 3.36; C 4.19 5.35 2.64; C 5.56 5.25 3.24; O 4.16 5.84 1.44; C 8.48 7.97 4.21; C 8.69 8.05 2.72; O 7.64 7.75 2.01; C 9.88 8.41 2.08; C 11.18 8.63 2.54; C 11.68 8.38 3.94; O 12.10 9.06 1.72; C 4.29 1.43 4.21; C 4.50 1.51 2.72; O 3.45 1.21 2.01; C 5.69 1.88 2.08; C 6.99 2.10 2.54; C 7.49 1.84 3.93; O 7.91 2.53 1.72; C 0.09 11.29 2.19; C 0.70 10.53 1.02; O -0.37 10.41 -0.06; C 1.30 9.24 1.48; C 2.64 9.43 1.89; C 3.34 8.59 2.91; O 3.33 10.49 1.48; C 10.26 4.76 2.19; C 10.87 4.00 1.02; O 9.81 3.88 -0.06; C 11.48 2.71 1.48; C 12.81 2.90 1.89; C 13.51 2.06 2.92; O 13.50 3.96 1.48; C 4.79 11.92 3.86; C 5.95 11.89 2.91; O 5.71 12.31 1.72; C 7.24 11.55 3.36; C 8.39 11.88 2.64; C 9.76 11.78 3.24; O 8.35 12.37 1.44"}}, {"copies": 7, "per_nm²": 3.7, "mean_of_all_copies_eV": {"rev-vdW-DF2": 3.87, "r²SCAN+rVV10": 4.46, "optB88-vdW": 3.5, "RPBE": 6.04}, "in_rev-vdW-DF2": {"copies_by_their_bonds": {"O to 1 Al (×2)": 4, "O to 1 Al; O to 2 Al": 2, "O to 1 Al": 1}, "bonds_to_the_slab_Å": {"O–Al": "1.82 to 2.02"}, "to_the_nearest_other_copy_Å": "2.54 to 3.25", "mean_bader_charge_e": -1.11, "work_function_eV": 2.52, "largest_move_of_a_slab_atom_Å": 1.36, "structure_Å": "C 8.32 2.94 4.10; C 8.67 2.90 2.64; O 7.66 2.65 1.84; C 9.93 3.15 2.08; C 11.12 3.63 2.61; C 11.45 3.84 4.06; O 12.08 4.00 1.80; C -2.47 8.24 3.79; C -2.17 8.79 2.44; O -3.12 8.57 1.56; C -1.02 9.44 2.01; C 0.07 10.00 2.67; C 0.26 10.07 4.16; O 1.02 10.53 1.97; C 8.98 6.22 2.63; C 8.22 7.47 2.91; O 7.64 8.06 1.90; C 8.20 7.96 4.21; C 7.58 9.17 4.69; C 7.89 9.55 6.14; O 6.85 9.91 4.02; C 5.33 0.70 3.50; C 4.11 1.08 2.72; O 4.17 0.82 1.45; C 2.99 1.66 3.33; C 1.75 1.77 2.68; C 0.60 2.51 3.27; O 1.54 1.27 1.50; C 0.29 5.92 3.78; C 1.47 5.71 2.89; O 1.22 5.86 1.63; C 2.73 5.41 3.40; C 3.88 5.34 2.60; C 5.21 4.93 3.16; O 3.87 5.61 1.33; C 5.79 13.38 4.36; C 6.56 12.85 3.19; O 5.92 12.71 2.07; C 7.89 12.49 3.36; C 8.64 11.81 2.42; C 9.92 11.17 2.78; O 8.21 11.66 1.17; C 2.93 12.64 2.87; C 3.44 11.27 2.59; O 3.45 10.91 1.31; C 3.85 10.41 3.59; C 4.26 9.08 3.39; C 4.48 8.20 4.58; O 4.37 8.52 2.23"}}, {"copies": 8, "per_nm²": 4.3, "mean_of_all_copies_eV": {"rev-vdW-DF2": 4.17, "r²SCAN+rVV10": 4.73, "optB88-vdW": 3.81, "RPBE": 6.46}, "in_rev-vdW-DF2": {"copies_by_their_bonds": {"O to 1 Al (×2)": 5, "O to 1 Al": 2, "C to 1 Cu; O to 1 Al (×2)": 1}, "bonds_to_the_slab_Å": {"C–Cu": "2.25", "O–Al": "1.78 to 1.94"}, "to_the_nearest_other_copy_Å": "2.87 to 3.16", "mean_bader_charge_e": -1.03, "work_function_eV": 3.28, "largest_move_of_a_slab_atom_Å": 0.93, "structure_Å": "C 8.20 10.63 2.90; C 7.25 11.36 2.02; O 7.66 12.53 1.55; C 5.99 10.86 1.65; C 5.26 9.82 2.30; C 5.42 9.54 3.76; O 4.37 9.17 1.63; C 7.75 1.75 3.94; C 7.17 1.80 2.55; O 7.69 2.71 1.77; C 6.20 0.95 2.05; C 5.61 -0.24 2.53; C 5.47 -0.59 3.98; O 5.11 -1.06 1.67; C 11.22 8.74 4.15; C 10.96 8.51 2.70; O 11.46 9.41 1.90; C 10.19 7.49 2.13; C 9.92 6.17 2.51; C 10.30 5.54 3.83; O 9.38 5.37 1.64; C 3.26 7.05 3.72; C 2.42 5.92 3.19; O 2.30 5.85 1.88; C 1.75 5.01 3.96; C 1.65 4.85 5.39; C 2.39 5.74 6.38; O 0.92 3.95 5.86; C 7.15 6.48 3.92; C 6.59 6.58 2.53; O 7.06 7.55 1.78; C 5.65 5.71 2.00; C 5.16 4.47 2.45; C 5.22 3.96 3.86; O 4.60 3.70 1.58; C -4.11 15.10 2.96; C -3.69 13.70 2.67; O -3.31 13.49 1.41; C -3.66 12.64 3.54; C -4.02 12.55 4.94; C -4.25 13.75 5.83; O -4.13 11.42 5.46; C 12.87 3.04 3.77; C 12.19 3.24 2.45; O 12.64 4.23 1.73; C 11.15 2.45 1.96; C 10.70 1.19 2.38; C 11.10 0.52 3.66; O 9.94 0.50 1.59; C -0.65 6.94 3.20; C -0.04 8.12 2.51; O -0.22 8.18 1.24; C 0.70 9.09 3.20; C 1.50 10.08 2.61; C 2.30 11.04 3.42; O 1.62 10.19 1.33"}}], "denser_layers": "With 9 copies DFT's relaxations left no such layer: one of the slab's atoms left its site (4 starts). So the last row is where the search ended, and a real layer may saturate before or after it.", "unevenness": "In rev-vdW-DF2 these counts lie above patches of a thinner and a denser layer: 5 (0.39 eV a cell). Either the copies gather into islands, or the denser layer rebuilds the face, or the cell or the search missed a lower arrangement.", "lower_structures": ["In rev-vdW-DF2, with 5 in the cell, a start in which one of the slab's atoms left its site ended 0.44 eV a cell lower, so that layer is at best metastable.", "In rev-vdW-DF2, with 7 in the cell, a start in which one of the slab's atoms left its site ended 0.62 eV a cell lower, so that layer is at best metastable."], "whether_the_methods_agree_on_further_copies": {"margin_eV": 0.05, "on_each_member's_sign": {"agree": 6, "disagree": 0}, "on_each_pair's_order": {"agree": 8, "disagree": 3, "too_close_to_tell": 4}}, "doubts": ["Some of these results are doubtful; see the notes after them."], "notes_on_the_results": {"doubts": ["With 7, 8 in the cell, atoms of the slab move by up to 1.4 Å, which the listed structures don't show. So those energies include a lifting of atoms or a rebuilding of the face, which wasn't searched for itself. They can lie several eV a cell above the lowest, so no further copy's energy is listed between such a row and the next."]}, "run_times": ["a search for a fragment's layers with the learned potential PET-MAD (236 atoms): 7,910 s on 16 vCPUs (AMD EPYC).", "anneals by molecular dynamics, and relaxations with a learned potential, and not DFT, 9 runs (110 to 222 atoms): 109 to 154 s each on one shared H100.", "relaxations with a learned potential, and not DFT, 9 runs (110 to 222 atoms): 2 to 8 s each on one shared H100.", "rev-vdW-DF2 relaxation of a slab in our DFT code, 38 runs (96 to 222 atoms): 99 to 2,421 s each on 16 vCPUs (AMD EPYC, Intel Xeon).", "rev-vdW-DF2 single point on a slab in our DFT code, with a search for lower electronic states, 10 runs (96 to 208 atoms): 43 to 1,012 s each on 16 vCPUs (AMD EPYC, Intel Xeon).", "r²SCAN+rVV10 single point on a slab in our DFT code, with a search for lower electronic states, 9 runs (96 to 208 atoms): 154 to 479 s each on 16 vCPUs (AMD EPYC, Intel Xeon).", "optB88-vdW single point on a slab in our DFT code, with a search for lower electronic states, 9 runs (96 to 208 atoms): 50 to 139 s each on 16 vCPUs (AMD EPYC, Intel Xeon).", "RPBE single point on a slab in our DFT code, with a search for lower electronic states, 9 runs (96 to 208 atoms): 25 to 90 s each on 16 vCPUs (AMD EPYC, Intel Xeon)."]}